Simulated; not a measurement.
{"formula": "Sr3Ga3TaSi2O14", "space_group": "P321", "property": "relaxed structure and ground state", "method": {"name": "PBEsol", "program": "dft", "in_general": "The crystal is relaxed with density functional theory in a plane-wave PAW code, using PBEsol, a GGA functional, with spin. DFT starts from a learned potential's guess (PET-MAD or PET-OMat) where that lies near the starting structure, and from the starting structure too where the guess goes far. A few collinear magnetic orders are tried wherever a moment survives, and the relaxation keeps the starting symmetry unless such an order lowers it. All this is at 0 K, for perfectly ordered crystals, without zero-point energy, spin–orbit coupling, a Hubbard U or long-range dispersion forces."}, "structure": {"cell": {"a": 8.282, "c": 5.068}, "sites": [["Sr", "3e", 0.4277, 0, 0], ["Ga", "3f", 0.7469, 0, 0.5], ["Ta", "1a", 0, 0, 0], ["Si", "2d", "1/3", "2/3", 0.5368], ["O", "2d", "1/3", "2/3", 0.2203], ["O", "6g", 0.0922, 0.2221, 0.2314], ["O", "6g", 0.1656, 0.6919, 0.6734]], "relaxed_in": "PBEsol", "starting_structure": "a measured one from the Crystallography Open Database", "before_relaxation": {"space_group": "P321", "cell": {"a": 8.293, "c": 5.078}, "sites": [["Sr", "3e", 0.4292, 0, 0], ["Ga", "3f", 0.7464, 0, 0.5], ["Ta", "1a", 0, 0, 0], ["Si", "2d", "1/3", "2/3", 0.5341], ["O", "2d", "1/3", "2/3", 0.219], ["O", "6g", 0.0945, 0.2208, 0.2307], ["O", "6g", 0.1675, 0.6933, 0.669]]}}, "values": {"volume_Å3_per_atom": 13.09, "density_g_per_cm3": 5.15, "formation_energy_eV_per_atom": -2.739, "band_gap_eV": 4.0, "least_direct_gap_eV": 4.06, "magnetic_order": "none"}, "measured": ["Measured at an unlisted temperature: a = 8.293 Å and c = 5.078 Å (Takeda et al., Materials Research Bulletin 35, 245, 2000; COD 1526739). The relaxed volume is 0.5% smaller. In the measured cell, the relaxed fractional coordinates put every atom within 0.03 Å of its measured place."], "notes_on_the_results": {"notes": ["Relaxed Sr₃Ga₃TaSi₂O₁₄: space group P321, 23 atoms in the primitive cell, 13.09 Å³ per atom, 5.15 g/cm³", "Neighbours: Sr has 8 O at 2.48 to 2.90 Å. Ga has 4 O (2 at 1.83 and 2 at 1.87 Å) [GaO₄ tetrahedron, angles 104 to 129°]. Ta has 6 O at 1.98 Å [TaO₆ octahedron, angles 85 to 98°]. Si has 4 O (1 at 1.60 and 3 at 1.66 Å) [SiO₄ tetrahedron, angles 104 to 115°]. O1 has 1 Si at 1.60 Å and 3 Sr at 2.71 Å. O2 has 1 Ga at 1.83 Å, 1 Ta at 1.98 Å (Ga–O–Ta 119°) and 1 Sr at 2.48 Å. O3 has 1 Si at 1.66 Å, 1 Ga at 1.87 Å (Si–O–Ga 127°) and 2 Sr at 2.53 and 2.90 Å. The shortest Ga–Si distance is 3.15 Å, Ga–Ta 3.29 Å, Sr–Si 3.40 Å, Sr–Ta 3.54 Å, Ga–Ga 3.63 Å and Sr–Ga 3.66 Å.", "Formation energy: −2.739 eV per atom, from fcc Sr (space group Fm-3m), α-Ga (space group Cmce), bcc Ta (space group Im-3m), Si (space group Fd-3m) and O₂ molecules.", "Magnetism: no moments survive from a start with parallel spins.", "Band gap (PBEsol): 4.00 eV, indirect, from a point near k = (0, 0, 0.33) to Γ. The least direct gap is 4.06 eV, at Γ. Here k is in the reciprocal axes of the conventional cell."]}, "run_times": {"this_calculation": ["PBEsol single point, 2 runs (23 atoms): 21 s (180 k-points) and 32 s (36 k-points, spin-polarised) on 4 vCPUs.", "PBEsol relaxation (23 atoms, 36 k-points, 5 steps): 31 s on 4 vCPUs (Intel Xeon).", "PBEsol single point with band energies (23 atoms, 36 k-points, bands at 57 k-points): 12 s on 16 vCPUs (AMD EPYC).", "PBEsol single point with band energies (23 atoms, 36 k-points, bands at 36 k-points): 20 s on 4 vCPUs (AMD EPYC).", "Together these used 10 vCPU-minutes."]}}